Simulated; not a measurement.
{"formula": "SnNbI6", "space_group": "C2/m", "property": "a calculation that gave no result", "of": {"calculation": "magnetocrystalline anisotropy", "settings": {"functional": "r2SCAN", "self-consistent": false}}, "method": {"name": "magnetocrystalline anisotropy, for the crystal as relaxed in r²SCAN+rVV10", "program": "dft"}, "notes": ["The remaining notes are on the crystal's structure and ground state.", "Without a U, the gap in r²SCAN+rVV10 of a compound with moments on an open d shell can be several times too narrow.", "r²SCAN+rVV10 can choose the wrong magnetic order, or give one to a crystal that really has none."], "caution": "The crystal's structure or ground state is in some doubt; see the notes after the results.", "structure": {"cell": {"a": 7.063, "b": 12.449, "c": 7.627, "beta": 83.97}, "sites": [["Sn", "2a", 0, 0, 0], ["Nb", "2c", 0, 0, 0.5], ["I", "4i", 0.3239, 0, 0.2448], ["I", "8j", 0.1625, 0.1572, 0.701]], "relaxed_in": "r²SCAN+rVV10", "starting_structure": "a calculated one from the Alexandria database"}, "ground_state": {"method": "r²SCAN+rVV10", "program": "dft", "energy_above_hull_meV_per_atom": 59, "magnetic_order": "antiferromagnetic"}, "notes_on_the_results": {"notes": ["The anisotropy is not settled, since second variation couldn't be solved, and self-consistent runs alone aren't made for an order of so low a symmetry. The finest k-mesh has 24 points, with a smearing of 0.05 eV.", "The remaining notes are on the crystal's structure and ground state.", "The crystal's relaxation moved far from the starting structure."]}, "run_times": {"this_calculation": ["r²SCAN single point with force-theorem magnetic anisotropy, stopped by an error (16 atoms, 24 k-points, spin-polarised): 64 s on 16 vCPUs (AMD EPYC).", "r²SCAN single point (16 atoms, 24 k-points, spin-polarised): 20 s on 16 vCPUs (AMD EPYC).", "pymatgen, Ewald sums of magnetic dipoles: 1 s on 4 vCPUs (AMD EPYC).", "Together these used 22 vCPU-minutes."]}}